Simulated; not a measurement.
{"formula": "CoW(PO4)2", "space_group": "P2_1/m", "property": "electronic permittivity and Born charges", "method": {"name": "HSE06 perturbation theory, with the ions held, on the structure from r²SCAN+U (U = 2.3 eV on Co and 3 eV on W), in its magnetic order", "program": "dft", "known_error": "In our tests of HSE06 on 15 magnetic insulators, beside four in which it gave no value or didn't finish, the electronic permittivity was typically 6% from the measured one, and no crystal's mean error was much over 10%, except in two compounds of Eu, whose values were 20 and 51% too high, but no tested crystal had a moment on a 4d or 5d metal."}, "notes": ["The indices and the reflectance, at normal incidence, hold well below the gap and above the vibrations, and the polarisability is by Clausius and Mossotti's relation. A single permittivity is a mean over directions, and the single index and the reflectance follow from the mean electronic permittivity. The principal indices are listed lowest first, and the birefringence is their spread.", "Tensors have x along a and y in the plane of a and b, and a Born tensor is that of the atom at its site's listed position, with a row for each direction of the field. An element's sites are numbered in the structure's order.", "The structure's stability wasn't tested in HSE06.", "The values leave out spin–orbit coupling.", "The remaining notes are on the crystal's structure and ground state.", "The gap in r²SCAN+U may be too narrow, but a U on Mo or W can also open a gap in a crystal that is really a metal.", "The magnetic orders were compared without spin–orbit coupling, which is strong on W, and can change which is lowest.", "r²SCAN+U can choose the wrong magnetic order, or give one to a crystal that really has none."], "caution": "The crystal's structure or ground state is in some doubt; see the notes after the results.", "structure": {"cell": {"a": 4.842, "b": 5.881, "c": 9.991, "beta": 91.99}, "sites": [["Co", "2e", 0.0782, 0.25, 0.2173], ["W", "2e", 0.4293, 0.25, 0.7203], ["P", "2e", 0.6076, 0.25, 0.4113], ["P", "2e", 0.8722, 0.25, 0.9103], ["O", "2e", 0.1766, 0.25, 0.8807], ["O", "2e", 0.3004, 0.25, 0.3887], ["O", "2e", 0.692, 0.25, 0.5588], ["O", "2e", 0.8283, 0.25, 0.0576], ["O", "4f", 0.2536, 0.5434, 0.6626], ["O", "4f", 0.2855, 0.5514, 0.1668]], "relaxed_in": "r²SCAN+U (U = 2.3 eV on Co and 3 eV on W)", "starting_structure": "a calculated one from the Materials Project"}, "values": {"electronic_permittivity": 3.31, "refractive_index": 1.82, "principal_refractive_indices": [1.783, 1.82, 1.858], "birefringence": 0.074, "reflectance_below_the_gap": 0.085, "electronic_polarisability_Å3_per_formula_unit": 14.8, "electronic_permittivity_tensor": [[3.18, 0, -0.01], [0, 3.45, 0], [-0.01, 0, 3.31]], "born_charges_e": [{"site": "Co", "mean": 2.47, "tensor": [[2.32, 0, -0.05], [0, 2.63, 0], [0.29, 0, 2.45]]}, {"site": "W", "mean": 4.34, "tensor": [[3.88, 0, -0.21], [0, 4.94, 0], [-0.26, 0, 4.2]]}, {"site": "P1", "mean": 3.93, "tensor": [[2.89, 0, -0.19], [0, 4.66, 0], [0.01, 0, 4.24]]}, {"site": "P2", "mean": 3.7, "tensor": [[4.15, 0, 0.52], [0, 2.56, 0], [-0.29, 0, 4.4]]}, {"site": "O1", "mean": -1.83, "tensor": [[-2.78, 0, 1.05], [0, -0.83, 0], [1.1, 0, -1.89]]}, {"site": "O2", "mean": -1.54, "tensor": [[-1.87, 0, -0.48], [0, -1.22, 0], [-0.45, 0, -1.53]]}, {"site": "O3", "mean": -1.78, "tensor": [[-1.18, 0, 0.36], [0, -1.06, 0], [0.38, 0, -3.09]]}, {"site": "O4", "mean": -1.71, "tensor": [[-1.2, 0, -0.16], [0, -0.98, 0], [-0.11, 0, -2.95]]}, {"site": "O5", "mean": -2.01, "tensor": [[-1.33, 0.23, 0.26], [0.16, -3.35, 0.89], [0.25, 0.72, -1.34]]}, {"site": "O6", "mean": -1.78, "tensor": [[-1.78, -0.13, -0.68], [-0.34, -2.01, 0.1], [-0.58, 0.08, -1.57]]}]}, "ground_state": {"method": "r²SCAN+U", "program": "dft", "energy_above_hull_meV_per_atom": 56, "magnetic_order": "antiferromagnetic"}, "notes_on_the_results": {"notes": ["The remaining notes are on the crystal's structure and ground state.", "The lowest calculated mixture of competing phases rests on the fitted energy of W, with which that metal's compounds are usually off by 0.1 eV for each of its atoms, and seldom by over 0.3. Alloys and other metal-rich compounds of W are left out in r²SCAN+U, and one of them might lower the mixture."]}, "run_times": {"this_property": ["HSE06 single point (24 atoms, 18 k-points, spin-polarised): 5.0 min on 16 vCPUs (Intel Xeon).", "HSE06 DFPT permittivity and Born charges with their ground state (24 atoms, 18 k-points, further k-points of its own for the field's response, spin-polarised): 20 min on 32 vCPUs (Intel Xeon).", "Together these used 12 vCPU-hours."]}}